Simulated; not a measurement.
{"formula": "La2GeSi", "space_group": "Amm2", "property": "relaxed structure and formation energy", "method": {"name": "r²SCAN", "program": "dft", "known_error": "On alloys and other crystals with few anions or none in our tests, it missed measured formation enthalpies by 0.05 eV per atom and volumes by 1.5% on average. Its competing phases and elements may have used any of our builds. Put on one zero, their energies agreed within 0.13 meV per atom in nine of ten, but about one magnetic run in fifty ended in another state."}, "notes": ["A learned potential took the relaxation's first steps, and DFT finished it. No distortion of lower symmetry was looked for, except any that an order of spins or orbitals brings, so the crystal may be unstable against one.", "The hull is built from a list of measured and predicted phases of these elements, in the same method. Most of those were relaxed by a learned potential and then loosely by DFT, which in a few left the potential's cell as it was.", "The states at the Fermi level are averaged over about 0.1 eV.", "A label such as La1 counts that element's sites, in the structure's order.", "The formation energy is relative to double hcp La, diamond Ge and diamond Si."], "caution": "Some of these results are doubtful; see the notes after them.", "structure": {"cell": {"a": 4.063, "b": 4.579, "c": 11.381}, "sites": [["La", "2a", 0, 0, 0], ["La", "2b", 0.5, 0, 0.283], ["Ge", "2a", 0, 0, 0.7113], ["Si", "2b", 0.5, 0, 0.5701]], "relaxed_in": "r²SCAN", "before_relaxation": {"source": "a guess, made by putting other elements into another crystal's structure, and relaxing or resizing it with learned potentials", "space_group": "Amm2", "cell": {"a": 4.077, "b": 4.559, "c": 11.221}, "sites": [["La", "2a", 0, 0, 0], ["La", "2b", 0.5, 0, 0.2799], ["Ge", "2a", 0, 0, 0.7109], ["Si", "2b", 0.5, 0, 0.5659]]}}, "values": {"formation_energy_eV_per_atom": -0.862, "energy_above_hull_meV_per_atom": 25, "cohesive_energy_eV_per_atom": 4.96, "band_gap_eV": 0.0, "states_at_fermi_level_per_eV_per_atom": 0.5, "unenhanced_sommerfeld_coefficient_mJ_per_K2_per_mol_of_atoms": 1.18, "density_g_per_cm3": 5.94, "volume_Å3_per_atom": 26.47, "magnetic_order": "antiferromagnetic", "kind_of_order_is_decided_in_this_method": true, "net_moment_μB_per_formula_unit": 0.0, "dimensions_of_bonding": 3, "is_polar": true, "nearest_neighbours_Å": {"Ge–Si": 2.59, "La–Si": 3.16, "La–Ge": 3.17}, "neighbours": {"La1": "4 Si at 3.16 Å, 3 Ge (1 at 3.29 and 2 at 3.32 Å) and 6 La (2 at 3.81 and 4 at 3.93 Å)", "La2": "4 Ge at 3.17 Å, 3 Si (1 at 3.27 and 2 at 3.33 Å) and 6 La (2 at 3.81 and 4 at 3.93 Å)", "Ge": "2 Si at 2.59 Å (103° apart) and 7 La (4 at 3.17, 1 at 3.29 and 2 at 3.32 Å)", "Si": "2 Ge at 2.59 Å (103° apart) and 7 La (4 at 3.16, 1 at 3.27 and 2 at 3.33 Å)"}, "lowest_mixture_of_other_formulas": [{"formula": "La4Ge3", "space_group": "I-43d", "share_of_atoms": 0.5, "formation_energy_eV_per_atom": -0.974, "structure_is_by_analogy": true}, {"formula": "La3Si4", "space_group": "Immm", "share_of_atoms": 0.375, "formation_energy_eV_per_atom": -0.783, "structure_is_from": "Alexandria"}, {"formula": "La3Ge2Si2", "space_group": "C2/m", "share_of_atoms": 0.125, "formation_energy_eV_per_atom": -0.859, "structure_is_from": "Alexandria"}], "energy_above_that_mixture_meV_per_atom": 25}, "notes_on_the_results": {"notes": ["Another structure of this formula, one built by analogy with a form of Ce₂GeSi, in space group Pmc2_1, lies 4 meV per atom above the crystal, which counts as a tie, and has nearly the same volume.", "The relaxed crystal is itself among the listed phases, one built by analogy with a form of Tb₂GeSi.", "Only some starts reach its moments, and DFT often gives such a metal moments that the real one lacks, so this one's may not be real."]}, "run_times": {"relaxation_and_ground_state": ["The learned potential PET-MAD, first guess at the structure, which DFT may not use (4 atoms): 11 s on 4 vCPUs (Intel Xeon).", "r²SCAN single point, 9 runs: from 13 s (4 atoms, 336 k-points, light settings) to 55 s (8 atoms, 168 k-points, spin-polarised, light settings) on 4 vCPUs (Intel Xeon), summing to 4.1 min.", "r²SCAN single point, 2 runs (8 atoms, spin-polarised): 20 s (192 k-points, light settings) and 57 s (972 k-points) on 16 vCPUs (Intel Xeon).", "r²SCAN relaxation, 3 runs (4 atoms): from 19 s (420 k-points, spin-polarised, 6 steps) to 1.7 min (1,944 k-points, spin-polarised, 5 steps) on 16 vCPUs (Intel Xeon), summing to 2.6 min.", "r²SCAN relaxation (4 atoms, 420 k-points, 6 steps): 33 s on 4 vCPUs (Intel Xeon).", "r²SCAN single point with band energies (8 atoms, 972 k-points, bands at 198 k-points, spin-polarised): 1.8 min on 16 vCPUs (Intel Xeon).", "Together these used 1.8 vCPU-hours."]}}